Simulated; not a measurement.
{"formula": "C15H11BrO", "space_group": "P-1", "property": "electric field gradients and quadrupole couplings", "method": {"name": "r²SCAN+rVV10", "program": "dft", "known_error": "In our tests on 74 crystals, 83 quadrupole couplings of various elements lay typically 10% from the measured ones, and within 25% four times in five, though small ones can be far off."}, "notes": ["The gradients are for atoms at rest. Vzz is the tensor's principal value of largest size. A coupling is the size of eQVzz/h, for the isotope's tabulated quadrupole moment Q (Stone, IAEA, INDC(NDS)-0833, 2021). A site's number counts its element's sites in the structure's order.", "Our tests had no ²H. Where water or a CH₃, NH₃ or NH₄ group turns, a measured coupling is an average, and can be far smaller.", "The remaining notes are on the crystal's structure and ground state.", "In a crystal of molecules, the gap in r²SCAN+rVV10 was typically 35 to 45% narrower than by G₀W₀ in our tests."], "structure": {"cell": {"a": 5.8, "b": 7.485, "c": 13.227, "alpha": 80.92, "beta": 89, "gamma": 86.49}, "sites": [["C", "2i", 0.0064, 0.1553, 0.1727], ["C", "2i", 0.014, 0.7859, 0.5509], ["C", "2i", 0.0745, 0.1661, 0.3496], ["C", "2i", 0.0742, 0.8022, 0.7344], ["C", "2i", 0.0968, 0.2779, 0.6168], ["C", "2i", 0.1572, 0.2585, 0.5201], ["C", "2i", 0.1731, 0.3084, 0.7956], ["C", "2i", 0.2282, 0.0799, 0.161], ["C", "2i", 0.245, 0.331, 0.6926], ["C", "2i", 0.2985, 0.0909, 0.339], ["C", "2i", 0.3105, 0.3575, 0.8703], ["C", "2i", 0.3727, 0.0466, 0.2453], ["C", "2i", 0.4061, 0.5442, 0.2587], ["C", "2i", 0.459, 0.4046, 0.6667], ["C", "2i", 0.4798, 0.5668, 0.1569], ["H", "2i", 0.0087, 0.2505, 0.8165], ["H", "2i", 0.0794, 0.7503, 0.3591], ["H", "2i", 0.2469, 0.7428, 0.7254], ["H", "2i", 0.2431, 0.4847, 0.2794], ["H", "2i", 0.2512, 0.34, 0.9493], ["H", "2i", 0.2871, 0.048, 0.0874], ["H", "2i", 0.3331, 0.275, 0.4927], ["H", "2i", 0.3747, 0.5224, 0.0996], ["H", "2i", 0.4147, 0.0652, 0.4036], ["H", "2i", 0.4551, 0.0138, 0.7631], ["H", "2i", 0.4809, 0.5779, 0.412], ["O", "2i", 0.2226, 0.7815, 0.5321], ["Br", "2i", 0.1888, 0.7998, 0.9441]], "relaxed_in": "r²SCAN+rVV10", "starting_structure": "a measured one from the Crystallography Open Database"}, "values": {"sites": {"C1": {"Vzz_1e21_V_per_m2": -3.53, "asymmetry": 0.69}, "C2": {"Vzz_1e21_V_per_m2": 4.45, "asymmetry": 0.19}, "C3": {"Vzz_1e21_V_per_m2": 2.55, "asymmetry": 0.28}, "C4": {"Vzz_1e21_V_per_m2": 2.92, "asymmetry": 0.25}, "C5": {"Vzz_1e21_V_per_m2": 4.17, "asymmetry": 0.3}, "C6": {"Vzz_1e21_V_per_m2": 2.31, "asymmetry": 0.48}, "C7": {"Vzz_1e21_V_per_m2": 3.13, "asymmetry": 0.16}, "C8": {"Vzz_1e21_V_per_m2": 2.87, "asymmetry": 0.24}, "C9": {"Vzz_1e21_V_per_m2": 2.69, "asymmetry": 0.28}, "C10": {"Vzz_1e21_V_per_m2": 3.32, "asymmetry": 0.11}, "C11": {"Vzz_1e21_V_per_m2": 3.03, "asymmetry": 0.12}, "C12": {"Vzz_1e21_V_per_m2": 3.14, "asymmetry": 0.09}, "C13": {"Vzz_1e21_V_per_m2": 3.1, "asymmetry": 0.08}, "C14": {"Vzz_1e21_V_per_m2": 3.17, "asymmetry": 0.12}, "C15": {"Vzz_1e21_V_per_m2": 3.21, "asymmetry": 0.14}, "H1": {"Vzz_1e21_V_per_m2": 2.84, "asymmetry": 0.06, "isotope": "2H", "quadrupole_coupling_size_MHz": 0.196, "highest_NQR_line_MHz": 0.15}, "H2": {"Vzz_1e21_V_per_m2": 2.74, "asymmetry": 0.03, "isotope": "2H", "quadrupole_coupling_size_MHz": 0.189, "highest_NQR_line_MHz": 0.144}, "H3": {"Vzz_1e21_V_per_m2": 2.82, "asymmetry": 0.05, "isotope": "2H", "quadrupole_coupling_size_MHz": 0.195, "highest_NQR_line_MHz": 0.149}, "H4": {"Vzz_1e21_V_per_m2": 2.88, "asymmetry": 0.06, "isotope": "2H", "quadrupole_coupling_size_MHz": 0.199, "highest_NQR_line_MHz": 0.152}, "H5": {"Vzz_1e21_V_per_m2": 2.88, "asymmetry": 0.06, "isotope": "2H", "quadrupole_coupling_size_MHz": 0.199, "highest_NQR_line_MHz": 0.152}, "H6": {"Vzz_1e21_V_per_m2": 2.87, "asymmetry": 0.06, "isotope": "2H", "quadrupole_coupling_size_MHz": 0.198, "highest_NQR_line_MHz": 0.152}, "H7": {"Vzz_1e21_V_per_m2": 2.8, "asymmetry": 0.08, "isotope": "2H", "quadrupole_coupling_size_MHz": 0.193, "highest_NQR_line_MHz": 0.149}, "H8": {"Vzz_1e21_V_per_m2": 2.88, "asymmetry": 0.05, "isotope": "2H", "quadrupole_coupling_size_MHz": 0.199, "highest_NQR_line_MHz": 0.152}, "H9": {"Vzz_1e21_V_per_m2": 2.83, "asymmetry": 0.08, "isotope": "2H", "quadrupole_coupling_size_MHz": 0.196, "highest_NQR_line_MHz": 0.151}, "H10": {"Vzz_1e21_V_per_m2": 2.87, "asymmetry": 0.05, "isotope": "2H", "quadrupole_coupling_size_MHz": 0.198, "highest_NQR_line_MHz": 0.151}, "H11": {"Vzz_1e21_V_per_m2": 2.86, "asymmetry": 0.07, "isotope": "2H", "quadrupole_coupling_size_MHz": 0.197, "highest_NQR_line_MHz": 0.152}, "O": {"Vzz_1e21_V_per_m2": -17.4, "asymmetry": 0.16, "isotope": "17O", "quadrupole_coupling_size_MHz": 10.8, "highest_NQR_line_MHz": 3.21}, "Br": {"Vzz_1e21_V_per_m2": 73.2, "asymmetry": 0.12, "Vzz_axis": "towards a neighbouring C", "isotope": "79Br", "quadrupole_coupling_size_MHz": 547, "highest_NQR_line_MHz": 274}}}, "ground_state": {"method": "r²SCAN+rVV10", "program": "dft", "energy_above_hull_meV_per_atom": 209, "magnetic_order": "none"}, "notes_on_the_results": {"notes": ["By Löwdin's projections, Br's p orbital along the axis of Vzz holds 1.21 electrons, and the two across it 1.94 each on average. These counts move charge from anions to cations, so they compare only between sites with like neighbours, and to about 0.03 electron. In our tests such counts followed large changes of a gradient, but not always those of about 10%."]}, "run_times": {"this_property": ["r²SCAN+rVV10 single point with electric field gradients (56 atoms, 80 k-points): 20 s on 16 vCPUs (AMD EPYC).", "r²SCAN+rVV10 single point (56 atoms, 80 k-points): 38 s on 16 vCPUs (AMD EPYC).", "Together these used 15 vCPU-minutes."]}}